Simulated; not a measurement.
{"formula": "Rb2NiPt2Se4", "space_group": "Fmmm", "property": "Bader charges", "method": {"name": "r²SCAN+rVV10, with Bader's analysis of the density", "program": "our DFT code", "known_error": "In our tests on over 100 crystals, our DFT code's and VASP's mean charges of an element differed by 0.01 e in the median, and by about 0.3 e at most, in perchlorates, where our DFT code's match a calculation with all the electrons."}, "notes": ["A Bader charge is not an oxidation state: in a salt it's usually smaller, and in an alloy it also counts how the atoms share the space.", "Our own script averages the atoms' charges, and gives any maximum of the density on a bond between two like atoms of a non-metal or metalloid to those atoms.", "The values leave out spin–orbit coupling."], "caution": "The crystal's structure or ground state is in some doubt; see the notes after the results.", "structure": {"cell": {"a": 6.64, "b": 10.534, "c": 13.415}, "sites": [["Rb", "8i", 0, 0, 0.3532], ["Ni", "4a", 0, 0, 0], ["Pt", "8e", 0.25, 0.25, 0], ["Se", "16m", 0, 0.1634, 0.1175]], "relaxed_in": "r²SCAN+rVV10", "starting_structure": "a calculated one from the Open Quantum Materials Database"}, "values": {"mean_charges_e": {"Rb": 0.81, "Ni": 0.37, "Pt": -0.11, "Se": -0.44}, "mean_basin_volumes_Å3": {"Rb": 27.9, "Ni": 14.2, "Pt": 23.2, "Se": 29.6}}, "ground_state": {"method": "r²SCAN+rVV10", "program": "our DFT code", "energy_above_hull_meV_per_atom": 13, "magnetic_order": "none"}, "notes_on_the_results": {"notes": ["The remaining notes are on the crystal's structure and ground state.", "At its size, the gap in r²SCAN+rVV10 is typically 20 to 40% too narrow, by our tests, and can be under half the real one."]}, "run_times": {"this_property": ["Our DFT code, r²SCAN+rVV10 single point with Bader charges (9 atoms, 189 k-points): 38 s on 4 vCPUs (Intel Xeon)."]}}